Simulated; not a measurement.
{"formula": "RbGa7", "space_group": "R-3m", "property": "optical response and colour of a metal", "method": {"name": "r²SCAN", "program": "dft", "known_error": "In our tests on 21 metals, its reflectance near 633 nm missed the measured one by 4 percentage points in the median, but by 19 to 28 in copper, TiN and AuAl₂, and in an earlier test by 38 in VN."}, "notes": ["The spectrum is that of independent particles, without local fields or spin–orbit coupling. The free electrons' damping isn't calculated, but taken as 0.1 eV. The transitions between bands are smeared by 0.1 eV, and their lifetimes, which would smooth peaks and dips, are left out.", "A reflectance is a flat surface's at normal incidence, and the colour is that of its mirror reflection in daylight. They and ε are means over polarisations. The film is free-standing and has that mean ε, and the sunlight is AM1.5G. The sphere is far smaller than the wavelength, and a value for a range is a mean over photon energy.", "The lowest plasmon is taken as the first energy at which ε₁ rises through zero with an ε₂ under 2, or under 5 if that zero is sharp. The strongest peak of energy loss can lie far higher. Over 8 eV ε₁ often grazes zero, so the plasmon can be many eV wide, and another zero could have counted. Its energy hasn't been tested against measurement."], "structure": {"cell": {"a": 6.628, "c": 28.36}, "sites": [["Rb", "6c", 0, 0, 0.1952], ["Ga", "6c", 0, 0, 0.4554], ["Ga", "18h", 0.1329, 0.8671, 0.6851], ["Ga", "18h", 0.1392, 0.8608, 0.0767]], "relaxed_in": "r²SCAN", "starting_structure": "a measured one from the Crystallography Open Database"}, "values": {"unscreened_plasma_energy_of_free_electrons_eV": 2.45, "least_unscreened_plasma_energy_over_polarisations_eV": 0.78, "polarisation_of_plasmon_and_onset": "across c", "lowest_plasmon_eV": 11.93, "interband_onset_eV": null, "reflectance_percent": {"450 nm": 63, "550 nm": 61, "633 nm": 59, "650 nm": 60}, "permittivity_at_633_nm": {"ε1": 8.5, "ε2": 36}, "interband_ε2": {"0.5 eV": 8.3, "0.75 eV": 9.2, "1 eV": 21, "1.25 eV": 27, "1.5 eV": 36, "2 eV": 36, "3 eV": 23, "5 eV": 4.6}, "colour_CIELAB": {"L*": 82, "a*": 0, "b*": -2, "C*": 2}, "sunlight_absorbed_by_an_opaque_piece_percent": 42, "daylight_through_a_10_nm_film_percent": 12, "width_of_hyperbolic_range_eV": 0.0, "absorption_of_a_small_sphere_in_water_um2_per_um3": {"400 to 700 nm": 7.7, "700 to 1350 nm": 2.1}, "mean_interband_ε2_from_800_to_2500_nm": 20}, "ground_state": {"method": "r²SCAN", "program": "dft", "energy_above_hull_meV_per_atom": 0, "magnetic_order": "none"}, "notes_on_the_results": {"notes": ["The free electrons' plasma energy is 2.45 eV (3.0 across c and 0.8 along c). The plasmon is given for light polarised across c, where the crystal conducts best. That polarisation's ε₁ first rises through zero at 0.46 eV, but with an ε₂ of 21 that is too damped to count as a plasmon. The lowest zero that is sharp, or has little loss, is the plasmon at 11.93 eV.", "Up to 8 eV, the mean ε₂ of the transitions between bands has a local peak of 39 at 1.7 eV. For light polarised across c, the ε₂ of the transitions between bands is already over 1 at 0.3 eV, the lowest energy that is looked at, so no onset is given. A clear window, in which it stays under 1 just above the plasmon, is looked for only where the plasmon lies under 5 eV.", "At 633 nm, by axis, ε is 4.4 + 43i across c and 17 + 22i along c. Depending on the polarisation, it reflects 64% across c and 51% along c, a contrast of 13 points.", "The absorption of a small sphere of it in water has no strong, clear peak between 0.5 and 5 eV, but rises to 68 μm² per μm³ by 5 eV. The sphere's plasmon needs ε₁ near −3.5 and a small ε₂.", "From 2.10 eV to 3.35 eV, ε₁ is negative for one polarisation and positive for another, and that is the widest of several such stretches. But to count as hyperbolic it has to be larger in size than ε₂ in both, and no such range is 0.05 eV wide. Within that stretch it comes nearest at 2.74 eV, where ε is −14 + 26i across c and 12 + 23i along c."]}, "run_times": {"this_property": ["r²SCAN single point with independent-particle optics (16 atoms, 196 k-points, 101 empty bands): 56 min on 4 vCPUs (AMD EPYC)."]}}